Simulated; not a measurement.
{"formula": "C4H4CuO6", "space_group": "P2_12_12", "property": "electric field gradients and quadrupole couplings", "method": {"name": "r²SCAN+rVV10", "program": "dft", "known_error": "In our tests on 74 crystals, none a known magnet or with a U, 83 quadrupole couplings lay typically 10% from the measured ones, but small ones can be far off, and in four salts with nearly degenerate d orbitals Fe's Mössbauer splittings were mostly 1.6 to 3 times too large."}, "notes": ["The gradients are for atoms at rest. Vzz is the tensor's principal value of largest size. A coupling is the size of eQVzz/h, for the isotope's tabulated quadrupole moment Q (Stone, IAEA, INDC(NDS)-0833, 2021). A site's number counts its element's sites in the structure's order.", "The gradients are those of the magnetic state, whose order, uneven filling of the orbitals or slight distortion can give a site a gradient or an asymmetry that the structure's symmetry forbids. Where it makes a site's atoms differ, the largest is given. An NQR line leaves out the hyperfine field of that order, which would split it.", "Our tests had no ²H. Where water or a CH₃, NH₃ or NH₄ group turns, a measured coupling is an average, and can be far smaller.", "The remaining notes are on the crystal's structure and ground state.", "r²SCAN binds monovalent Cu in oxides too weakly against divalent Cu and the metal, by about 0.1 eV for each Cu atom in our test against measurement. So it makes Cu₂O unstable against CuO and Cu, though the real one is stable.", "Without a U, the gap in r²SCAN+rVV10 of a compound with moments on an open d shell can be several times too narrow.", "r²SCAN+rVV10 can choose the wrong magnetic order, or give one to a crystal that really has none."], "caution": "Some of these results are doubtful; see the notes after them.", "structure": {"cell": {"a": 4.928, "b": 11.691, "c": 8.921}, "sites": [["Cu", "4c", 0.0785, 0.2125, 0.2541], ["H", "4c", 0.1567, 0.917, 0.9], ["H", "4c", 0.164, 0.3613, 0.891], ["H", "4c", 0.2213, 0.0515, 0.6227], ["H", "4c", 0.2473, 0.9903, 0.3365], ["C", "4c", 0.0278, 0.9355, 0.9967], ["C", "4c", 0.0965, 0.8435, 0.5393], ["C", "4c", 0.09, 0.0534, 0.524], ["C", "4c", 0.2373, 0.1298, 0.9761], ["O", "4c", 0.1425, 0.6228, 0.1442], ["O", "4c", 0.1599, 0.7847, 0.4259], ["O", "4c", 0.1622, 0.8998, 0.1332], ["O", "4c", 0.1715, 0.687, 0.9105], ["O", "4c", 0.1888, 0.8305, 0.6688], ["O", "4c", 0.2446, 0.0625, 0.3901]], "relaxed_in": "r²SCAN+rVV10", "starting_structure": "a measured one from the Crystallography Open Database"}, "values": {"sites": {"Cu": {"Vzz_1e21_V_per_m2": -17.7, "asymmetry": 0.17, "Vzz_axis": "at 83° to its shortest bond (to O)", "isotope": "63Cu", "quadrupole_coupling_size_MHz": 94.1, "highest_NQR_line_MHz": 47.3}, "H1": {"Vzz_1e21_V_per_m2": 2.48, "asymmetry": 0.07, "isotope": "2H", "quadrupole_coupling_size_MHz": 0.171, "highest_NQR_line_MHz": 0.132}, "H2": {"Vzz_1e21_V_per_m2": 3.0, "asymmetry": 0.15, "isotope": "2H", "quadrupole_coupling_size_MHz": 0.208, "highest_NQR_line_MHz": 0.163}, "H3": {"Vzz_1e21_V_per_m2": 2.51, "asymmetry": 0.06, "isotope": "2H", "quadrupole_coupling_size_MHz": 0.173, "highest_NQR_line_MHz": 0.133}, "H4": {"Vzz_1e21_V_per_m2": 3.98, "asymmetry": 0.16, "isotope": "2H", "quadrupole_coupling_size_MHz": 0.275, "highest_NQR_line_MHz": 0.218}, "C1": {"Vzz_1e21_V_per_m2": 4.45, "asymmetry": 0.45}, "C2": {"Vzz_1e21_V_per_m2": 3.89, "asymmetry": 0.46}, "C3": {"Vzz_1e21_V_per_m2": 3.78, "asymmetry": 0.43}, "C4": {"Vzz_1e21_V_per_m2": 3.78, "asymmetry": 0.52}, "O1": {"Vzz_1e21_V_per_m2": -13.2, "asymmetry": 0.26, "isotope": "17O", "quadrupole_coupling_size_MHz": 8.15, "highest_NQR_line_MHz": 2.41}, "O2": {"Vzz_1e21_V_per_m2": 10.1, "asymmetry": 0.93, "isotope": "17O", "quadrupole_coupling_size_MHz": 6.26, "highest_NQR_line_MHz": 1.67}, "O3": {"Vzz_1e21_V_per_m2": 14.1, "asymmetry": 0.99, "isotope": "17O", "quadrupole_coupling_size_MHz": 8.7, "highest_NQR_line_MHz": 2.3}, "O4": {"Vzz_1e21_V_per_m2": 10.0, "asymmetry": 0.82, "isotope": "17O", "quadrupole_coupling_size_MHz": 6.19, "highest_NQR_line_MHz": 1.69}, "O5": {"Vzz_1e21_V_per_m2": 10.1, "asymmetry": 0.89, "isotope": "17O", "quadrupole_coupling_size_MHz": 6.28, "highest_NQR_line_MHz": 1.69}, "O6": {"Vzz_1e21_V_per_m2": -16.9, "asymmetry": 0.92, "isotope": "17O", "quadrupole_coupling_size_MHz": 10.4, "highest_NQR_line_MHz": 2.8}}}, "ground_state": {"method": "r²SCAN+rVV10", "program": "dft", "energy_above_hull_meV_per_atom": 160, "magnetic_order": "ferromagnetic", "kind_of_order_is_decided_in_this_method": false}, "notes_on_the_results": {"notes": ["By Löwdin's projections, Cu's d orbitals hold 9.27 electrons, and dxy + dx²−y² − (dxz + dyz)/2 − dz² is −0.65, with z along the axis of Vzz. These counts move charge from anions to cations, so they compare only between sites with like neighbours, and to about 0.03 electron. A positive imbalance makes Vzz more positive, but uneven p orbitals, which aren't counted, often outweigh it.", "Where the asymmetry is near 1, Vzz's sign and axis say little.", "The remaining notes are on the crystal's structure and ground state.", "The magnetic order is undecided, since the lowest states are too close to rank with confidence.", "The gap depends on the order: in r²SCAN+rVV10 and on the same k-points, another state, with opposed spins and no net moment, has a gap that is 0.12 eV wider."]}, "run_times": {"this_property": ["r²SCAN+rVV10 single point with electric field gradients (60 atoms, 96 k-points, spin-polarised): 1.9 min on 16 vCPUs (AMD EPYC).", "r²SCAN+rVV10 single point (60 atoms, 96 k-points, spin-polarised): 2.8 min on 16 vCPUs (AMD EPYC).", "Together these used 74 vCPU-minutes."]}}